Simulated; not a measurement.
{"material": "amorphous Zn₅₃Sn₂₈Ga₁₉ oxide", "family": "amorphous oxide semiconductors", "design": {"base": "Zn", "second": "Sn", "second_percent": 28, "third": "Ga", "third_percent": 19, "fourth": null, "fourth_percent": 0}, "nominal_atomic_percent": {"Ga": 8.0, "O": 57.89, "Sn": 11.79, "Zn": 22.32}, "method": "One cell of this glass, which learned potentials quenched from the melt and DFT then relaxed. One cell's values scatter about the glass's. Springs kept the hot anions from pairing. So fast a quench leaves more disorder than a real glass has, and the composition may really crystallise or unmix. VASP then calculated the cells in r²SCAN+rVV10 at one k-point, without spin. A cell counts as relaxed if no force is over 0.15 eV/Å. A learned potential proposes how the ions follow a strain or a field, and directions in which it slides are pinned. That can leave one cell's modulus a fifth too high. The moduli are Voigt's averages, an upper bound. Neighbours are counted within 1.32 times the cation's usual distance to its three nearest anions, and their means are over the cations. The mean bond length averages each kind of bond's median. The formation energy is from the elements' crystals and molecules, whose runs had their own cutoff and k-meshes, with no correction. The electrons' responses are plain r²SCAN's. ε∞ is from our DFT code, by perturbation theory on a 3×3×3 mesh, with the cells as VASP had relaxed them. The ions' part of κ is VASP's, with Born charges from a finite field at one k-point. The spectrum is VASP's, of independent electrons on a 3×3×3 mesh, with the empty bands raised by HSE06's shift. Tauc's line is fitted where α is 30,000 to 200,000 per cm, and no gap is given where it ends well below the cells' lowest transitions. The index is at 633 nm, from our DFT code's ε∞, with that spectrum's dispersion.", "check_against_measurements": {"summary": "Against measurements on dense films and bulk glasses of oxides and oxynitrides, this method's mean error, and its root-mean-square error in a change, were: density 1% low and 5% (45 cases); Young's modulus 18% low and 21% (29 cases); index 1% high and 3% (34 cases); dielectric constant κ 3% low and 37% (76 cases); Tauc gap 13% low and 23% (31 cases, and 1 with no value). Over amorphous materials of all sorts, they were 1% high and 2% for 50 bond lengths, and 1% high and 13% for 53 coordination numbers. No formation energy or thermal conductivity was compared. Those cases had ε∞ from VASP's finite field at one k-point, so the index and κ with our DFT code's ε∞ haven't been compared with measurements.", "properties": {"density": {"bar": "met", "least_change_taken_as_resolved": "12%"}, "Young's modulus": {"bar": "missed, with an error in a change of 21% (23% among films), against a bar of 11% and 64% for predicting no change", "least_change_taken_as_resolved": "26%"}, "refractive index": {"bar": "missed, with an error in a change of 4.1% among films, against a bar of 3.5% and 19% for predicting no change", "least_change_taken_as_resolved": "7%"}, "dielectric constant κ": {"bar": "missed, with an error in a change of 37% (45% among films), against a bar of 15% and 90% for predicting no change", "least_change_taken_as_resolved": "57%"}, "mean bond length": {"bar": "missed, with an error in a change of 2.7% among films, against a bar of 2% and 22% for predicting no change", "least_change_taken_as_resolved": "4%"}, "mean coordination number": {"bar": "missed, with an error in a change of 13% (15% among films), against a bar of 10% and 69% for predicting no change", "least_change_taken_as_resolved": "17%"}}}, "atoms_in_the_cell": {"Ga": 8, "O": 59, "Sn": 12, "Zn": 23}, "density_g_per_cm3": 5.881, "youngs_modulus_gpa": 103.814, "mean_coordination": 4.767, "mean_bond_length_angstrom": 1.994, "formation_energy_ev_per_atom": -1.724, "static_dielectric_constant": 13.385, "refractive_index": 2.074, "bulk_modulus_gpa": 90.058, "shear_modulus_gpa": 39.688, "electronic_dielectric_constant": 4.093, "hse06_gap_between_levels_at_gamma_ev": 2.538, "failures": [], "structure_from_the_learned_potential": {"cubic_cell_side_angstrom": 10.777, "positions_angstrom": {"Ga": [[5.529, 7.639, 3.19], [3.096, 3.769, 5.246], [6.237, 7.687, 8.216], [8.437, 6.318, 9.826], [0.512, 4.222, 3.312], [4.911, 10.257, 1.363], [9.166, 4.391, 7.622], [10.493, 0.208, 4.655]], "O": [[0.403, 9.792, 3.461], [5.425, 3.823, 9.226], [2.701, 5.515, 5.563], [9.83, 7.522, 6.087], [4.064, 10.648, 10.588], [7.107, 3.942, 1.421], [6.747, 10.351, 1.147], [6.876, 1.656, 9.822], [3.522, 2.361, 0.625], [8.482, 4.54, 9.295], [4.497, 6.091, 3.525], [7.511, 2.527, 4.896], [9.053, 7.921, 9.082], [0.092, 5.156, 7.67], [9.454, 2.582, 7.267], [1.1, 1.539, 8.795], [2.228, 3.504, 3.591], [5.999, 0.043, 4.204], [4.941, 2.99, 3.32], [3.098, 4.942, 8.505], [9.416, 6.055, 0.572], [6.569, 6.485, 1.839], [3.708, 0.231, 2.619], [9.496, 10.676, 10.44], [8.947, 0.511, 2.896], [6.651, 6.638, 9.652], [1.091, 7.122, 10.148], [9.022, 10.414, 5.659], [6.128, 1.164, 6.817], [7.31, 8.251, 6.687], [4.287, 5.227, 0.842], [0.058, 9.568, 8.148], [1.131, 0.141, 5.99], [5.129, 6.712, 7.152], [9.657, 3.869, 2.491], [4.815, 8.444, 1.697], [1.918, 3.034, 6.581], [4.918, 3.727, 5.957], [1.218, 0.958, 1.354], [7.984, 5.397, 6.562], [2.0, 7.467, 7.094], [1.526, 3.995, 10.379], [4.502, 8.537, 4.78], [6.18, 9.376, 9.02], [3.551, 1.885, 8.739], [3.312, 10.108, 7.435], [10.14, 8.738, 1.243], [7.111, 8.302, 4.002], [2.142, 8.225, 2.124], [10.589, 1.999, 4.307], [3.624, 1.311, 5.29], [1.298, 7.376, 4.452], [7.215, 5.333, 3.978], [1.001, 5.767, 2.288], [3.945, 7.724, 9.756], [8.401, 10.769, 8.155], [10.67, 4.725, 5.001], [9.324, 6.803, 3.378], [1.651, 9.787, 10.288]], "Sn": [[7.479, 10.593, 10.027], [2.326, 0.976, 10.41], [8.182, 6.858, 5.081], [10.673, 8.794, 10.079], [3.6, 3.953, 10.22], [0.224, 7.822, 2.808], [5.574, 1.869, 4.992], [0.783, 6.215, 6.02], [9.124, 9.088, 7.228], [2.531, 1.165, 7.098], [8.387, 5.419, 2.16], [5.485, 4.705, 2.402]], "Zn": [[1.95, 10.194, 2.348], [10.123, 0.852, 8.682], [0.051, 2.939, 5.903], [2.653, 6.491, 3.219], [7.479, 10.156, 3.007], [3.167, 2.196, 2.516], [5.313, 6.99, 0.274], [1.578, 9.287, 6.929], [0.574, 5.477, 0.353], [4.888, 4.883, 7.662], [5.478, 1.871, 8.498], [7.097, 3.524, 10.276], [6.845, 4.252, 5.534], [1.344, 3.822, 8.435], [4.202, 9.561, 9.011], [6.233, 9.413, 5.527], [2.514, 6.753, 8.815], [8.086, 1.266, 6.551], [3.71, 7.167, 5.921], [3.881, 10.31, 4.446], [8.837, 2.357, 3.415], [10.199, 0.097, 1.531], [2.668, 8.238, 0.321]]}}, "structure_relaxed_by_dft": {"cubic_cell_side_angstrom": 10.775, "positions_angstrom": {"Ga": [[5.521, 7.645, 3.195], [3.098, 3.753, 5.239], [6.24, 7.677, 8.212], [8.441, 6.317, 9.828], [0.496, 4.199, 3.316], [4.915, 10.264, 1.359], [9.167, 4.388, 7.63], [10.497, 0.218, 4.64]], "O": [[0.41, 9.793, 3.447], [5.427, 3.824, 9.232], [2.689, 5.504, 5.553], [9.836, 7.518, 6.09], [4.07, 10.658, 10.576], [7.097, 3.935, 1.44], [6.76, 10.339, 1.142], [6.882, 1.652, 9.817], [3.533, 2.367, 0.622], [8.488, 4.529, 9.309], [4.494, 6.088, 3.534], [7.509, 2.53, 4.906], [9.055, 7.925, 9.082], [0.098, 5.156, 7.674], [9.453, 2.57, 7.276], [1.098, 1.55, 8.792], [2.222, 3.493, 3.583], [5.997, 0.046, 4.199], [4.929, 2.988, 3.323], [3.097, 4.939, 8.505], [9.413, 6.058, 0.584], [6.569, 6.487, 1.845], [3.705, 0.229, 2.623], [9.5, 10.683, 10.435], [8.951, 0.513, 2.898], [6.649, 6.627, 9.656], [1.087, 7.123, 10.146], [9.026, 10.405, 5.649], [6.122, 1.15, 6.809], [7.32, 8.248, 6.686], [4.281, 5.238, 0.846], [0.072, 9.569, 8.147], [1.135, 0.143, 5.976], [5.144, 6.698, 7.132], [9.635, 3.868, 2.488], [4.806, 8.444, 1.688], [1.91, 3.032, 6.577], [4.922, 3.722, 5.96], [1.229, 0.981, 1.355], [7.985, 5.402, 6.575], [2.004, 7.462, 7.092], [1.527, 3.992, 10.385], [4.501, 8.539, 4.787], [6.182, 9.367, 9.025], [3.549, 1.882, 8.728], [3.31, 10.103, 7.418], [10.138, 8.742, 1.237], [7.111, 8.313, 4.007], [2.14, 8.207, 2.117], [10.591, 2.023, 4.293], [3.619, 1.326, 5.287], [1.295, 7.384, 4.454], [7.217, 5.339, 3.995], [0.99, 5.762, 2.303], [3.949, 7.719, 9.742], [8.395, 10.76, 8.144], [10.651, 4.735, 5.003], [9.317, 6.82, 3.38], [1.66, 9.789, 10.305]], "Sn": [[7.484, 10.586, 10.02], [2.33, 0.986, 10.401], [8.184, 6.862, 5.086], [10.68, 8.8, 10.075], [3.6, 3.962, 10.222], [0.223, 7.821, 2.804], [5.574, 1.867, 4.986], [0.784, 6.219, 6.019], [9.135, 9.086, 7.226], [2.527, 1.165, 7.092], [8.378, 5.426, 2.169], [5.471, 4.702, 2.404]], "Zn": [[1.956, 10.181, 2.323], [10.112, 0.869, 8.677], [0.044, 2.946, 5.906], [2.648, 6.475, 3.222], [7.487, 10.143, 3.005], [3.139, 2.183, 2.506], [5.32, 7.005, 0.279], [1.58, 9.277, 6.898], [0.574, 5.472, 0.364], [4.883, 4.877, 7.663], [5.482, 1.874, 8.49], [7.098, 3.517, 10.292], [6.835, 4.26, 5.552], [1.342, 3.811, 8.435], [4.201, 9.561, 8.999], [6.237, 9.42, 5.535], [2.502, 6.746, 8.813], [8.084, 1.259, 6.539], [3.711, 7.149, 5.914], [3.869, 10.309, 4.455], [8.814, 2.36, 3.415], [10.205, 0.113, 1.528], [2.683, 8.227, 0.321]]}}, "run_times": ["r²SCAN response to a field in our DFT code, 4 runs (100 to 102 atoms): 29 to 36 s each on one H100."]}